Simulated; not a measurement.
{"formula": "Sc4AgZn3", "space_group": "P4/mmm", "property": "electric field gradients and quadrupole couplings", "method": {"name": "r²SCAN", "program": "dft", "known_error": "In our tests on 74 crystals, 83 quadrupole couplings of various elements lay typically 10% from the measured ones, and within 25% four times in five, though small ones can be far off."}, "notes": ["The gradients are for atoms at rest. Vzz is the tensor's principal value of largest size. A coupling is the size of eQVzz/h, for the isotope's tabulated quadrupole moment Q (Stone, IAEA, INDC(NDS)-0833, 2021). A site's number counts its element's sites in the structure's order."], "caution": "Some of these results are doubtful; see the notes after them.", "structure": {"cell": {"a": 3.35, "c": 13.418}, "sites": [["Sc", "2g", 0, 0, 0.1309], ["Sc", "2g", 0, 0, 0.377], ["Ag", "1c", 0.5, 0.5, 0], ["Zn", "1d", 0.5, 0.5, 0.5], ["Zn", "2h", 0.5, 0.5, 0.2549]], "relaxed_in": "r²SCAN", "starting_structure": "a guess, made by putting other elements into a known structure and scaling its cell"}, "values": {"sites": {"Sc1": {"Vzz_1e21_V_per_m2": -0.18, "asymmetry": 0.0, "Vzz_axis": "along c", "isotope": "45Sc", "quadrupole_coupling_size_MHz": 0.951, "highest_NQR_line_MHz": 0.204}, "Sc2": {"Vzz_1e21_V_per_m2": 0.13, "asymmetry": 0.0, "Vzz_axis": "along c", "isotope": "45Sc", "quadrupole_coupling_size_MHz": 0.665, "highest_NQR_line_MHz": 0.143}, "Ag": {"Vzz_1e21_V_per_m2": -1.82, "asymmetry": 0.0}, "Zn1": {"Vzz_1e21_V_per_m2": -0.07, "asymmetry": 0.0, "isotope": "67Zn", "quadrupole_coupling_size_MHz": 0.212, "highest_NQR_line_MHz": 0.064}, "Zn2": {"Vzz_1e21_V_per_m2": 0.34, "asymmetry": 0.0, "isotope": "67Zn", "quadrupole_coupling_size_MHz": 1.01, "highest_NQR_line_MHz": 0.304}}}, "ground_state": {"method": "r²SCAN", "program": "dft", "energy_above_hull_meV_per_atom": 0, "magnetic_order": "none"}, "notes_on_the_results": {"notes": ["At Sc2, a coarser mesh of k-points changes the gradient by 14%.", "At Ag, Zn1 and Zn2, a coarser mesh of k-points may change the gradient by up to a quarter, or by 0.04 × 10²¹ V/m² where it is small."]}, "run_times": {"this_property": ["r²SCAN single point with electric field gradients (8 atoms, 2,592 k-points): 11 s on 16 vCPUs (AMD EPYC).", "r²SCAN single point with electric field gradients (8 atoms, 1,200 k-points): 36 s on 4 vCPUs (Intel Xeon).", "Together these used 5.3 vCPU-minutes."]}}